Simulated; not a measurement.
{"formula": "Ba2Cu2ZrS5", "space_group": "C2/m", "property": "relaxed structure and formation energy", "method": {"name": "r²SCAN", "program": "dft", "known_error": "On compounds other than oxides and halides in our tests, it missed measured formation enthalpies by 0.06 eV per atom and volumes by 1.6% on average. Its competing phases and elements may have used any of our builds. Put on one zero, their energies agreed within 0.13 meV per atom in nine of ten, but about one magnetic run in fifty ended in another state."}, "notes": ["A learned potential took the relaxation's first steps, and DFT finished it. No distortion of lower symmetry was looked for, except any that an order of spins or orbitals brings, so the crystal may be unstable against one.", "The hull is built from a list of measured and predicted phases of these elements, in the same method. Most of those were relaxed by a learned potential and then loosely by DFT, which in a few left the potential's cell as it was.", "In our tests the cohesive energies of 22 transition metals missed by 0.4 eV per atom on average, and a compound carries its elements' errors in proportion.", "A label such as S1 counts that element's sites, in the structure's order.", "The formation energy is relative to bcc Ba, fcc Cu, ω-Zr (lower in r²SCAN than its usual form) and orthorhombic S₈.", "Our list of phases has no other structure of this formula, so none was compared.", "r²SCAN puts Cu's and Ag's filled d levels too high, so such a compound's gap is typically 0.6 to 1.1 eV too narrow, and can close."], "caution": "Some of these results are doubtful; see the notes after them.", "values": {"formation_energy_eV_per_atom": -1.678, "energy_above_hull_meV_per_atom": 0, "cohesive_energy_eV_per_atom": 4.91, "band_gap_eV": 0.33, "gap_is_direct": false, "least_direct_gap_eV": 0.51, "density_g_per_cm3": 4.86, "volume_Å3_per_atom": 22.32, "magnetic_order": "none", "dimensions_of_bonding": 3, "is_polar": false, "nearest_neighbours_Å": {"Cu–S": 2.3, "Zr–S": 2.58, "Ba–S": 3.05}, "neighbours": {"Ba": "8 S at 3.05 to 3.50 Å", "Cu": "4 S (1 at 2.30, 1 at 2.31 and 2 at 2.32 Å) and 2 Zr at 3.14 Å [CuS₄ tetrahedron, angles 106 to 117°]", "Zr": "6 S (2 at 2.58 and 4 at 2.66 Å) and 4 Cu at 3.14 Å [ZrS₆ octahedron, angles 84 to 96°]", "S1": "2 Cu at 2.31 Å (180° apart) and 4 Ba at 3.05 Å", "S2": "2 Cu at 2.32 Å (117° apart), 1 Zr at 2.58 Å and 3 Ba (2 at 3.15 and 1 at 3.50 Å)", "S3": "1 Cu at 2.30 Å, 2 Zr at 2.66 Å and 3 Ba (1 at 3.27 and 2 at 3.42 Å)"}, "shortest_distances_of_other_pairs_Å": {"Ba–Cu": 3.68, "Ba–Ba": 3.95, "Cu–Cu": 3.95, "Zr–Zr": 3.95}, "lowest_mixture_of_other_formulas": [{"formula": "Ba3Zr2S7", "space_group": "P4_2/mnm", "share_of_atoms": 0.6, "formation_energy_eV_per_atom": -2.194, "structure_is_from": "the Materials Project"}, {"formula": "BaCu3S3", "space_group": "Pm-3n", "share_of_atoms": 0.35, "formation_energy_eV_per_atom": -0.911, "structure_is_from": "Alexandria"}, {"formula": "Cu", "share_of_atoms": 0.05}], "energy_above_that_mixture_meV_per_atom": -43}, "structure": {"cell": {"a": 13.687, "b": 3.954, "c": 9.175, "beta": 116}, "sites": [["Ba", "4i", 0.1784, 0, 0.701], ["Cu", "4i", 0.4496, 0, 0.7099], ["Zr", "2a", 0, 0, 0], ["S", "2d", 0, 0.5, 0.5], ["S", "4i", 0.1423, 0, 0.2995], ["S", "4i", 0.3906, 0, 0.0547]], "relaxed_in": "r²SCAN", "before_relaxation": {"source": "a calculated one, made by putting other elements into a structure from the Materials Project or the Crystallography Open Database and relaxing it with the learned potential PET-OMat", "space_group": "C2/m", "cell": {"a": 13.698, "b": 3.972, "c": 9.206, "beta": 115.48}, "sites": [["Ba", "4i", 0.1775, 0, 0.7026], ["Cu", "4i", 0.45, 0, 0.7127], ["Zr", "2a", 0, 0, 0], ["S", "2d", 0, 0.5, 0.5], ["S", "4i", 0.1421, 0, 0.2967], ["S", "4i", 0.3899, 0, 0.0547]]}}, "notes_on_the_results": {"notes": ["With a gap as narrow as this crystal's, r²SCAN can put the wrong valley lowest, as it does in Ge.", "Through its 8 S, Ba shares faces with 2 Ba, edges with 5 Ba, 5 Cu and 3 Zr, and corners with 2 Ba, 3 Cu and 3 Zr. Through its 4 S, Cu shares edges with 5 Ba and 2 Zr, and corners with 3 Ba and 3 Cu (Cu–S–Cu 117 to 180°). Through its 6 S, Zr shares edges with 6 Ba, 4 Cu and 2 Zr, and corners with 6 Ba.", "The relaxed crystal is itself among the listed phases, one built by analogy with a form of Ba₂Cu₂US₅.", "No moments survive from a start with parallel spins.", "The band gap is indirect, from Γ to the zone-boundary point k = (1, 0, 0). The least direct gap lies at Γ. Here k is in the reciprocal axes of the conventional cell."]}, "run_times": {"relaxation_and_ground_state": ["The learned potential PET-MAD, first guess at the structure, which DFT may not use (10 atoms): 12 s on 4 vCPUs (AMD EPYC).", "r²SCAN single point, 5 runs (10 atoms): from 8 s (54 k-points, light settings) to 20 s (200 k-points) on 4 vCPUs (AMD EPYC), summing to 75 s.", "r²SCAN relaxation (10 atoms, 108 k-points, 5 steps): 10 s on 16 vCPUs (AMD EPYC).", "r²SCAN single point with band energies (10 atoms, 108 k-points, bands at 178 k-points): 13 s on 16 vCPUs (AMD EPYC).", "r²SCAN single point with band energies (10 atoms, 108 k-points, bands at 21 k-points): 14 s on 4 vCPUs (AMD EPYC).", "Together these used 13 vCPU-minutes."]}}